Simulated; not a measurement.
{"series": "A free film of a compound in the phase polar orthorhombic (Pca2₁) with (010) faces, 6 layers of cations thick, at -3% biaxial strain, bare", "what_changes": "the compound", "about": "These values are gathered from the members' own records, and the series may have further members that aren't given here. A pair of members is compared in the methods that have both. The methods disagree on it if two put it in opposite orders, each by more than any stated margin, and it's otherwise too close to tell if one is within that margin. Signs are counted likewise. A percentage is null where the mean size is within the margin. Agreement between methods doesn't show that they're right.", "quantities": [{"quantity": "the film's energy over the compound's usual crystal, in meV per cation", "methods_and_checks": ["Single points, in VASP unless another code is named, on r²SCAN+rVV10 structures that the learned potential PET-MAD searched, at 0 K with static nuclei. One-shot HSE06 is HSE06's energy and levels on r²SCAN+rVV10's orbitals, without self-consistency. r²SCAN+rVV10's bare surface energies, as means over Wulff shapes, against 17 measured on oxides, nearly all by calorimetry on powders: 28% off on average (our mark is 25%), and 7 are too large in size; the changes between them are 79% off (mark 50%), and 37 of 49 go the right way. This missed our marks. The measurements disagree too: monoclinic ZrO2 has 3.45 J/m² by its heat of solution (Radha et al., 2009), and 1.93 by that of adsorbing water (Drazin and Castro, 2015). r²SCAN+rVV10's shifts of the outer atoms, against 18 from diffraction on TiO2, Al2O3, MgO and ZnO: 64% off on average (our mark is 40%), and 12 are too large in size; 16 of 18 have the right sign. This missed our marks. A search with twice the effort, from another seed, found a lower form, by over 0.02 J/m², in 0 of 40 bare films that keep their phase. The largest gain was 0.00 J/m², or 0% of their mean surface energy. The records give the forms so found, but a film with no such start may have missed as much."], "members": [{"member": "HfO2", "note": "A film that we count as having left this phase is 0.48 J/m² lower in r²SCAN+rVV10. Any faces with which it leaves its phase are passed over, so its faces needn't be those that it has at other thicknesses. It lies on another cut of the crystal than the one that breaks the fewest bonds, on which it ended higher or left its phase. Like films may lie on either cut, and a difference between them can be mainly due to that. Though it passes our marks, it may lie between the polar and antipolar phases, so its energy and stress aren't counted as its faces' own.", "r²SCAN+rVV10": 702.4, "r²SCAN": 651.8, "PBEsol": 615.6, "LDA": 655.2, "one-shot HSE06": 612.2, "HSE06": 610.6}, {"member": "ZrO2", "note": "A film that we count as having left this phase is 0.42 J/m² lower in r²SCAN+rVV10. Any faces with which it leaves its phase are passed over, so its faces needn't be those that it has at other thicknesses. It lies on another cut of the crystal than the one that breaks the fewest bonds, on which it ended higher or left its phase. Like films may lie on either cut, and a difference between them can be mainly due to that. Though it passes our marks, it may lie between the polar and antipolar phases, so its energy and stress aren't counted as its faces' own.", "r²SCAN+rVV10": 631.8, "r²SCAN": 584.4, "PBEsol": 551.7, "LDA": 594.1, "one-shot HSE06": 553.6, "HSE06": 553.8}, {"member": "Hf0.5Zr0.5O2", "note": "A film that we count as having left this phase is 0.45 J/m² lower in r²SCAN+rVV10. Any faces with which it leaves its phase are passed over, so its faces needn't be those that it has at other thicknesses. It lies on another cut of the crystal than the one that breaks the fewest bonds, on which it ended higher or left its phase. Like films may lie on either cut, and a difference between them can be mainly due to that. Though it passes our marks, it may lie between the polar and antipolar phases, so its energy and stress aren't counted as its faces' own.", "r²SCAN+rVV10": 663.0, "r²SCAN": 613.1, "PBEsol": 579.9, "LDA": 623.0, "one-shot HSE06": 578.9, "HSE06": 578.4}], "agreement": {"margin": 3.0, "all methods": {"on_each_member's_sign": {"agree": 3, "disagree": 0}, "on_each_pair's_order": {"agree": 3, "disagree": 0}}, "r²SCAN against r²SCAN+rVV10": {"on_each_member's_sign": {"agree": 3, "disagree": 0}, "on_each_pair's_order": {"agree": 3, "disagree": 0}, "mean_difference": -49.3, "mean_absolute_difference_as_percent_of_the_mean_size": 7.4, "mean_absolute_difference_in_changes_between_members_as_percent_of_their_mean_size": 4.5}, "PBEsol against r²SCAN+rVV10": {"on_each_member's_sign": {"agree": 3, "disagree": 0}, "on_each_pair's_order": {"agree": 3, "disagree": 0}, "mean_difference": -83.3, "mean_absolute_difference_as_percent_of_the_mean_size": 12.5, "mean_absolute_difference_in_changes_between_members_as_percent_of_their_mean_size": 9.5}, "LDA against r²SCAN+rVV10": {"on_each_member's_sign": {"agree": 3, "disagree": 0}, "on_each_pair's_order": {"agree": 3, "disagree": 0}, "mean_difference": -41.6, "mean_absolute_difference_as_percent_of_the_mean_size": 6.3, "mean_absolute_difference_in_changes_between_members_as_percent_of_their_mean_size": 13.5}, "one-shot HSE06 against r²SCAN+rVV10": {"on_each_member's_sign": {"agree": 3, "disagree": 0}, "on_each_pair's_order": {"agree": 3, "disagree": 0}, "mean_difference": -84.2, "mean_absolute_difference_as_percent_of_the_mean_size": 12.6, "mean_absolute_difference_in_changes_between_members_as_percent_of_their_mean_size": 17.0}, "HSE06 against r²SCAN+rVV10": {"on_each_member's_sign": {"agree": 3, "disagree": 0}, "on_each_pair's_order": {"agree": 3, "disagree": 0}, "mean_difference": -84.8, "mean_absolute_difference_as_percent_of_the_mean_size": 12.7, "mean_absolute_difference_in_changes_between_members_as_percent_of_their_mean_size": 19.5}}}, {"quantity": "the film's gap, in eV", "methods_and_checks": ["Single points, in VASP unless another code is named, on r²SCAN+rVV10 structures that the learned potential PET-MAD searched, at 0 K with static nuclei. One-shot HSE06 is HSE06's energy and levels on r²SCAN+rVV10's orbitals, without self-consistency. The crystals' ionisation energies in HSE06, one-shot or self-consistent, against 9 from photoemission on oxides and GaN: 7% off on average (our mark is 10%), and 3 are too large in size; the changes between them are 71% off (mark 50%), and 24 of 27 go the right way. This missed our marks. A search with twice the effort, from another seed, found a lower form, by over 0.02 J/m², in 0 of 40 bare films that keep their phase. The largest gain was 0.00 J/m², or 0% of their mean surface energy. The records give the forms so found, but a film with no such start may have missed as much. One-shot gaps are wider than self-consistent ones by 10% in TiO2, 32% in CeO2, and within 5% of them in our other compounds that had both."], "members": [{"member": "HfO2", "note": "A film that we count as having left this phase is 0.48 J/m² lower in r²SCAN+rVV10. Any faces with which it leaves its phase are passed over, so its faces needn't be those that it has at other thicknesses. It lies on another cut of the crystal than the one that breaks the fewest bonds, on which it ended higher or left its phase. Like films may lie on either cut, and a difference between them can be mainly due to that. Though it passes our marks, it may lie between the polar and antipolar phases, so its energy and stress aren't counted as its faces' own.", "r²SCAN+rVV10": 4.31, "one-shot HSE06": 5.56, "HSE06": 5.45}, {"member": "ZrO2", "note": "A film that we count as having left this phase is 0.42 J/m² lower in r²SCAN+rVV10. Any faces with which it leaves its phase are passed over, so its faces needn't be those that it has at other thicknesses. It lies on another cut of the crystal than the one that breaks the fewest bonds, on which it ended higher or left its phase. Like films may lie on either cut, and a difference between them can be mainly due to that. Though it passes our marks, it may lie between the polar and antipolar phases, so its energy and stress aren't counted as its faces' own.", "r²SCAN+rVV10": 4.01, "one-shot HSE06": 5.22, "HSE06": 5.11}, {"member": "Hf0.5Zr0.5O2", "note": "A film that we count as having left this phase is 0.45 J/m² lower in r²SCAN+rVV10. Any faces with which it leaves its phase are passed over, so its faces needn't be those that it has at other thicknesses. It lies on another cut of the crystal than the one that breaks the fewest bonds, on which it ended higher or left its phase. Like films may lie on either cut, and a difference between them can be mainly due to that. Though it passes our marks, it may lie between the polar and antipolar phases, so its energy and stress aren't counted as its faces' own.", "r²SCAN+rVV10": 4.14, "one-shot HSE06": 5.38, "HSE06": 5.26}], "agreement": {"margin": 0.05, "all methods": {"on_each_member's_sign": {"agree": 3, "disagree": 0}, "on_each_pair's_order": {"agree": 3, "disagree": 0}}, "one-shot HSE06 against r²SCAN+rVV10": {"on_each_member's_sign": {"agree": 3, "disagree": 0}, "on_each_pair's_order": {"agree": 3, "disagree": 0}, "mean_difference": 1.23, "mean_absolute_difference_as_percent_of_the_mean_size": 29.7, "mean_absolute_difference_in_changes_between_members_as_percent_of_their_mean_size": 13.3}, "HSE06 against r²SCAN+rVV10": {"on_each_member's_sign": {"agree": 3, "disagree": 0}, "on_each_pair's_order": {"agree": 3, "disagree": 0}, "mean_difference": 1.12, "mean_absolute_difference_as_percent_of_the_mean_size": 27.0, "mean_absolute_difference_in_changes_between_members_as_percent_of_their_mean_size": 13.3}}}]}